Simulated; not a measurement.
{"material": "amorphous Zr₇₅Sr₁₉La₆ oxide", "family": "amorphous high-κ oxides", "design": {"base": "Zr", "second": "La", "second_percent": 6, "third": "Sr", "third_percent": 19, "fourth": null, "fourth_percent": 0, "nitrogen": 0}, "nominal_atomic_percent": {"La": 2.16, "O": 64.03, "Sr": 6.83, "Zr": 26.98}, "method": "One cell of this glass, which learned potentials quenched from the melt and DFT then relaxed. One cell's values scatter about the glass's. Springs kept the hot anions from pairing. So fast a quench leaves more disorder than a real glass has, and the composition may really crystallise or unmix. VASP then calculated the cells in r²SCAN+rVV10 at one k-point, without spin. A cell counts as relaxed if no force is over 0.15 eV/Å. A learned potential proposes how the ions follow a strain or a field, and directions in which it slides are pinned. That can leave one cell's modulus a fifth too high. The moduli are Voigt's averages, an upper bound. Neighbours are counted within 1.32 times the cation's usual distance to its three nearest anions, and their means are over the cations. The mean bond length averages each kind of bond's median. The formation energy is from the elements' crystals and molecules, whose runs had their own cutoff and k-meshes, with no correction. The electrons' responses are plain r²SCAN's. The spectrum is of independent electrons on a finer mesh, with the empty bands raised by HSE06's shift. Tauc's line is fitted where α is 30,000 to 200,000 per cm, and no gap is given where it ends well below the cells' lowest transitions. The index is at 633 nm, from ε∞ in a finite field, with that spectrum's dispersion.", "check_against_measurements": {"summary": "Against measurements on dense films and bulk glasses of oxides and oxynitrides, this method's mean error, and its root-mean-square error in a change, were: density 1% low and 5% (45 cases); Young's modulus 18% low and 21% (29 cases); index 1% high and 3% (34 cases); dielectric constant κ 3% low and 37% (76 cases); Tauc gap 13% low and 23% (31 cases, and 1 with no value). Over amorphous materials of all sorts, they were 1% high and 2% for 50 bond lengths, and 1% high and 13% for 53 coordination numbers. No formation energy or thermal conductivity was compared.", "properties": {"density": {"bar": "met", "least_change_taken_as_resolved": "12%"}, "Young's modulus": {"bar": "missed, with an error in a change of 21% (23% among films), against a bar of 11% and 64% for predicting no change", "least_change_taken_as_resolved": "26%"}, "refractive index": {"bar": "missed, with an error in a change of 4.1% among films, against a bar of 3.5% and 19% for predicting no change", "least_change_taken_as_resolved": "7%"}, "dielectric constant κ": {"bar": "missed, with an error in a change of 37% (45% among films), against a bar of 15% and 90% for predicting no change", "least_change_taken_as_resolved": "57%"}, "Tauc gap": {"bar": "missed, with an error in a change of 23%, against a bar of 9% and 39% for predicting no change", "least_change_taken_as_resolved": "26%"}, "mean bond length": {"bar": "missed, with an error in a change of 2.7% among films, against a bar of 2% and 22% for predicting no change", "least_change_taken_as_resolved": "4%"}, "mean coordination number": {"bar": "missed, with an error in a change of 13% (15% among films), against a bar of 10% and 69% for predicting no change", "least_change_taken_as_resolved": "17%"}}}, "known_limit": "In the comparison with measurements, five of nine films with much La or Zr had a calculated κ of 1.6 to 1.8 times the measured one, though two of LaLuO₃ had a third too little. So a rise in κ that comes from adding either may not be real.", "atoms_in_the_cell": {"La": 2, "O": 64, "Sr": 7, "Zr": 27}, "density_g_per_cm3": 5.322, "youngs_modulus_gpa": 100.566, "mean_coordination": 6.417, "mean_bond_length_angstrom": 2.231, "formation_energy_ev_per_atom": -3.631, "static_dielectric_constant": 21.497, "refractive_index": 2.089, "tauc_gap_ev": 5.306, "bulk_modulus_gpa": 97.323, "shear_modulus_gpa": 37.87, "electronic_dielectric_constant": 4.222, "hse06_gap_between_levels_at_gamma_ev": 4.952, "failures": [], "structure_from_the_learned_potential": {"cubic_cell_side_angstrom": 11.114, "positions_angstrom": {"La": [[2.132, 8.999, 6.237], [0.361, 5.627, 6.666]], "O": [[9.53, 0.832, 5.938], [5.492, 3.2, 2.412], [9.249, 5.38, 1.309], [8.765, 3.313, 9.829], [5.756, 8.9, 8.194], [10.782, 4.196, 4.171], [3.231, 4.373, 3.77], [7.087, 6.537, 7.672], [6.964, 1.526, 0.498], [0.415, 3.708, 10.835], [9.026, 1.777, 3.577], [3.784, 5.055, 8.902], [4.302, 1.73, 7.178], [8.823, 6.403, 10.108], [3.825, 7.733, 10.046], [3.207, 4.001, 0.902], [9.317, 0.309, 0.139], [1.192, 11.103, 7.519], [2.263, 8.453, 1.02], [5.988, 0.437, 3.593], [9.739, 9.472, 8.897], [5.476, 5.591, 4.198], [7.304, 2.477, 5.445], [3.286, 1.031, 4.505], [4.496, 7.134, 6.698], [2.395, 4.537, 6.446], [2.16, 6.931, 4.804], [10.818, 7.82, 3.611], [7.191, 10.659, 9.264], [3.977, 10.803, 9.276], [1.222, 10.055, 10.196], [8.444, 4.326, 6.896], [5.326, 4.467, 6.502], [11.026, 7.694, 10.813], [6.325, 5.77, 1.568], [3.9, 2.551, 9.77], [8.216, 4.662, 4.141], [9.87, 1.168, 8.731], [2.236, 9.517, 3.622], [0.023, 9.849, 1.651], [0.604, 5.923, 2.033], [6.448, 1.885, 8.654], [4.031, 10.351, 1.656], [8.281, 7.299, 2.781], [6.23, 8.488, 1.549], [1.441, 7.633, 7.964], [8.472, 9.954, 4.009], [6.554, 10.795, 6.311], [7.156, 7.346, 5.13], [9.682, 6.449, 5.43], [2.226, 1.123, 0.152], [4.026, 7.007, 2.255], [10.807, 9.4, 5.875], [1.561, 2.538, 8.776], [6.428, 7.418, 10.196], [6.258, 4.72, 9.324], [8.213, 8.937, 6.885], [5.244, 8.738, 4.192], [1.298, 1.012, 2.639], [10.49, 5.091, 8.78], [4.173, 9.997, 6.115], [8.442, 8.826, 0.033], [10.842, 3.209, 6.792], [1.66, 5.917, 10.352]], "Sr": [[7.821, 3.357, 1.938], [7.541, 10.541, 1.703], [1.238, 3.391, 2.361], [1.959, 2.141, 6.241], [5.021, 2.613, 4.714], [10.74, 10.964, 3.782], [4.606, 1.642, 0.786]], "Zr": [[7.72, 8.731, 9.0], [1.555, 7.636, 2.878], [4.488, 4.84, 2.227], [1.749, 7.898, 9.916], [7.629, 0.587, 4.854], [8.159, 5.033, 8.792], [3.643, 5.619, 5.424], [10.286, 10.73, 7.4], [5.94, 8.712, 6.202], [10.684, 3.004, 8.86], [4.159, 10.548, 3.925], [6.231, 7.268, 3.242], [2.268, 0.61, 9.358], [9.323, 3.072, 5.236], [7.766, 6.963, 0.688], [9.928, 5.903, 3.283], [5.458, 0.159, 7.976], [9.156, 8.373, 5.147], [5.166, 6.618, 8.738], [10.293, 9.712, 10.926], [8.041, 1.319, 9.99], [10.748, 5.673, 10.934], [2.463, 4.006, 10.155], [7.087, 5.35, 5.751], [5.026, 3.328, 8.3], [4.329, 8.397, 0.814], [1.85, 10.703, 1.442]]}}, "structure_relaxed_by_dft": {"cubic_cell_side_angstrom": 11.095, "positions_angstrom": {"La": [[2.128, 8.979, 6.221], [0.363, 5.626, 6.66]], "O": [[9.527, 0.852, 5.921], [5.486, 3.194, 2.416], [9.225, 5.371, 1.313], [8.741, 3.313, 9.822], [5.747, 8.885, 8.185], [10.77, 4.172, 4.155], [3.225, 4.355, 3.775], [7.097, 6.541, 7.662], [6.942, 1.516, 0.495], [0.404, 3.697, 10.824], [8.997, 1.763, 3.559], [3.776, 5.039, 8.896], [4.259, 1.708, 7.196], [8.807, 6.411, 10.094], [3.813, 7.708, 10.022], [3.205, 3.999, 0.906], [9.312, 0.332, 0.145], [1.197, 11.07, 7.508], [2.261, 8.433, 1.015], [5.972, 0.441, 3.587], [9.743, 9.435, 8.875], [5.47, 5.574, 4.194], [7.289, 2.477, 5.437], [3.282, 1.049, 4.485], [4.479, 7.131, 6.69], [2.396, 4.527, 6.453], [2.146, 6.909, 4.813], [10.803, 7.783, 3.619], [7.195, 10.634, 9.242], [4.005, 10.777, 9.322], [1.235, 10.05, 10.194], [8.439, 4.307, 6.884], [5.33, 4.466, 6.499], [11.005, 7.688, 10.801], [6.303, 5.765, 1.569], [3.891, 2.526, 9.76], [8.205, 4.646, 4.116], [9.849, 1.164, 8.71], [2.234, 9.486, 3.627], [0.019, 9.817, 1.652], [0.605, 5.91, 2.023], [6.442, 1.887, 8.625], [4.016, 10.343, 1.648], [8.266, 7.29, 2.796], [6.225, 8.48, 1.545], [1.426, 7.608, 7.941], [8.457, 9.942, 3.989], [6.555, 10.783, 6.306], [7.138, 7.337, 5.119], [9.626, 6.417, 5.427], [2.199, 1.147, 0.141], [4.014, 7.004, 2.262], [10.787, 9.39, 5.847], [1.558, 2.546, 8.749], [6.413, 7.412, 10.186], [6.247, 4.721, 9.304], [8.207, 8.925, 6.862], [5.233, 8.739, 4.183], [1.301, 0.994, 2.624], [10.459, 5.087, 8.768], [4.172, 9.998, 6.105], [8.429, 8.824, 0.044], [10.827, 3.202, 6.783], [1.648, 5.905, 10.327]], "Sr": [[7.807, 3.345, 1.925], [7.535, 10.537, 1.701], [1.242, 3.365, 2.349], [1.95, 2.138, 6.214], [5.017, 2.611, 4.711], [10.73, 10.95, 3.764], [4.597, 1.641, 0.804]], "Zr": [[7.724, 8.693, 8.975], [1.565, 7.61, 2.868], [4.482, 4.839, 2.234], [1.74, 7.883, 9.895], [7.617, 0.59, 4.836], [8.153, 5.038, 8.77], [3.639, 5.607, 5.422], [10.269, 10.708, 7.382], [5.928, 8.71, 6.193], [10.661, 3.003, 8.856], [4.144, 10.537, 3.909], [6.209, 7.263, 3.241], [2.304, 0.634, 9.329], [9.319, 3.053, 5.239], [7.745, 6.961, 0.696], [9.91, 5.88, 3.277], [5.458, 0.142, 7.982], [9.139, 8.353, 5.105], [5.151, 6.609, 8.724], [10.271, 9.708, 10.905], [8.02, 1.327, 9.963], [10.726, 5.672, 10.929], [2.456, 3.994, 10.143], [7.102, 5.339, 5.728], [5.013, 3.324, 8.285], [4.327, 8.393, 0.803], [1.841, 10.681, 1.405]]}}, "run_times": ["melt and quench on the learned potential PET-MAD-S 1.6 (with VASP's single points, to correct its pressure), 6 runs (98 to 100 atoms): 10,811 to 11,096 s each on 4 vCPUs (AMD EPYC).", "r²SCAN+rVV10 relaxation in VASP, 6 runs (98 to 100 atoms): 529 to 1,384 s each on 16 vCPUs (AMD EPYC, Intel Xeon).", "r²SCAN response to a field in VASP, 4 runs (100 atoms): 1,997 to 4,477 s each on 16 vCPUs (AMD EPYC, Intel Xeon).", "r²SCAN+rVV10 force constants in VASP, 4 runs (100 atoms): 585 to 996 s each on 16 vCPUs (AMD EPYC).", "r²SCAN+rVV10 elastic constants in VASP, 6 runs (98 to 100 atoms): 1,057 to 2,048 s each on 16 vCPUs (AMD EPYC, Intel Xeon).", "HSE06 levels in VASP, 4 runs (100 atoms): 374 to 1,035 s each on 16 vCPUs (AMD EPYC, Intel Xeon).", "r²SCAN optical spectrum in VASP, 4 runs (100 atoms): 812 to 1,694 s each on 16 vCPUs (AMD EPYC, Intel Xeon).", "r²SCAN response to a field in VASP (again, by damped steps, as the Born charges had missed their sum rule) (100 atoms): 5,058 s on 16 vCPUs (AMD EPYC)."]}